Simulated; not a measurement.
{"material": "Ru₂Si on H-terminated diamond(110)", "family": "contacts to diamond", "design": {"semiconductor": "diamond", "face": "(110)", "contact": "Ru2Si", "termination": "H"}, "name": "Ru₂Si on H-terminated diamond(110)", "semiconductor": "diamond", "semiconductor_face": "(110)", "contact": "Ru2Si", "contact_structure": "Co₂Si type", "contact_space_group": "Pnma", "spin": "none, so any magnetic order is left out", "terminating_element": "H", "segregated_element": null, "method": "Periodic cells of alternating semiconductor and contact, each with two interfaces and its own orientation of the contact, which takes the strain. The learned potential PET-MAD chose each cell's endings and arrangement. Our DFT code then relaxed all but the semiconductor's middle in r²SCAN (PAW, 480 eV). A barrier joins r²SCAN's Fermi level to the bulk's HSE06 band edges through the electrostatic potential in that middle, with spin–orbit coupling in the valence edge. It and the interface energy are means of the cell's two interfaces. The interface energy is against the bulk semiconductor and the strained contact, whose strain energy is the learned potential's, at the chemical potentials given, which are in the middle of any range that is left free, and against the pure element for any added atoms. That with no reservoir has each cell at the potentials that favour it least, of those that the two crystals allow. A relaxation has settled once its forces are under 0.12 eV/Å and the next step promises under 0.03 eV, or once they are under 0.35 eV/Å and two steps have gained under 0.03 eV.", "check_against_measurements": {"summary": "This method failed its comparison with measurements on such contacts. Against published hole barriers of 38 contacts on bare or terminated diamond, it was 0.62 eV off (root mean square), and 0.31 eV too high on average. The difference between two contacts or terminations was 0.66 eV off, which ties with the 0.67 eV of predicting none. Compounds and interface energies are unchecked. That comparison came before terminated faces were made to keep their order, and a rerun of most of those cases was no better. The calculated gap is 5.30 eV, against a measured 5.47 (as quoted by Baumann and Nemanich, Journal of Applied Physics 83, 2072, 1998). So these values are this method's, and aren't known to be a real contact's.", "properties": {}}, "notes": ["every interface is clean and at 0 K; the search lets the outer 3 to 4 Å of each crystal mix, which for a reactive metal can take up most or all of the contact, as that may be only 11 Å thick", "the search is short and can miss the lowest arrangement, and the barriers have no image lowering or band bending", "the k-mesh is shifted to leave out the zone's centre, so states at a band's very edge aren't sampled; a negative barrier means that the Fermi level lies in the band, and its size is rough", "VASP supplied the band edges' small steps from the k-mesh to the true extrema, and the spin–orbit shift", "each face has one terminating atom for each of its outer atoms, and the search favoured arrangements that keep that layer on it under the contact"], "caution": "Some of these results are doubtful; see the notes after them.", "electron_barrier_eV": 4.87, "hole_barrier_eV": 0.43, "hse06_band_gap_eV": 5.3, "interface_energy_J_per_m2": 0.84, "interface_energy_with_no_reservoir_J_per_m2": 1.12, "values_are": "means over the cells", "cells_without_a_result": 0, "barrier_standard_error_eV": 0.1, "barrier_standard_error_is": "from the 0.14 eV by which such a contact's cells usually scatter", "chemical_potentials_against_the_elements_eV": {"C": 0.0, "Ru": -0.3, "Si": -0.6}, "cells": [{"contact_face": "(010)", "contact_strains_percent": [-3.7, -4.3], "area_angstrom2": 35.9, "formula": "C120H16Ru29Si16", "electron_barrier_eV": 4.85, "hole_barrier_eV": 0.45, "interface_energy_J_per_m2": 1.18, "rough_electron_barriers_at_the_semiconductors_upper_and_lower_faces_from_the_field_in_its_middle_eV": [4.77, 4.92], "k_mesh": [6, 4, 1], "largest_force_eV_per_angstrom": 0.272, "relaxation_settled": true, "thickest_mixed_layer_angstrom": 0.0, "contact_atoms": 45, "contact_atoms_over_3.6_angstrom_from_the_semiconductors": 45, "structure_from_the_learned_potential": {"lattice_angstrom": [[5.035, 0.0, 0.0], [0.0, 7.121, 0.0], [-1.105, -0.937, 39.709]], "species": ["Ru", "Ru", "Ru", "Ru", "Si", "Si", "Ru", "Ru", "Si", "Si", "Ru", "Ru", "H", "H", "H", "H", "H", "H", "H", "H", "C", "C", "C", "C", "C", "C", "C", "C", "C", "C", "C", "C", "C", "C", "C", "C", "C", "C", "C", "C", "C", "C", "C", "C", "C", "C", "C", "C", "C", "C", "C", "C", "C", "C", "C", "C", "C", "C", "C", "C", "C", "C", "C", "C", "C", "C", "C", "C", "C", "C", "C", "C", "C", "C", "C", "C", "C", "C", "C", "C", "C", "C", "C", "C", "C", "C", "C", "C", "C", "C", "C", "C", "C", "C", "C", "C", "C", "C", "C", "C", "C", "C", "C", "C", "C", "C", "C", "C", "C", "C", "C", "C", "C", "C", "C", "C", "C", "C", "C", "C", "C", "C", "C", "C", "C", "C", "C", "C", "C", "C", "C", "C", "C", "C", "C", "C", "C", "C", "C", "C", "H", "H", "H", "H", "H", "H", "H", "H", "Ru", "Si", "Si", "Ru", "Ru", "Si", "Ru", "Ru", "Si", "Ru", "Si", "Ru", "Ru", "Si", "Ru", "Si", "Si", "Ru", "Ru", "Ru", "Ru", "Ru", "Si", "Ru", "Ru", "Si", "Ru", "Si", "Si", "Ru", "Ru", "Ru", "Ru"], "cartesian_positions_angstrom": [[3.415, 4.043, -14.084], [0.896, 1.572, -14.086], [5.126, 6.107, -14.149], [2.608, 6.628, -14.146], [1.058, 3.996, -14.066], [3.574, 1.618, -14.065], [5.101, 2.989, -12.052], [2.583, 2.619, -12.049], [1.568, 0.515, -12.018], [4.086, 5.095, -12.017], [4.183, 0.351, -12.013], [1.661, 5.261, -12.013], [-0.002, 2.991, -9.074], [2.515, 2.995, -9.078], [3.777, 5.026, -9.075], [3.776, 1.468, -9.072], [1.262, 5.022, -9.078], [0.003, 6.551, -9.068], [1.254, 1.463, -9.07], [2.515, 6.552, -9.071], [3.776, 4.435, -8.156], [-0.001, 3.582, -8.152], [2.517, 3.583, -8.155], [3.777, 0.874, -8.154], [0.001, 0.022, -8.15], [1.26, 0.872, -8.151], [1.258, 4.433, -8.155], [2.518, 0.02, -8.152], [3.779, 5.342, -6.924], [0.002, 2.667, -6.925], [2.52, 6.227, -6.926], [3.776, 1.785, -6.925], [2.515, 2.669, -6.927], [0.001, 6.227, -6.925], [1.261, 5.344, -6.926], [1.258, 1.783, -6.924], [3.776, 0.893, -5.664], [5.037, 3.559, -5.666], [3.778, 4.453, -5.665], [0.0, 7.119, -5.666], [2.517, 7.118, -5.668], [2.518, 3.559, -5.667], [1.26, 4.453, -5.667], [1.259, 0.894, -5.664], [5.035, 2.671, -4.407], [3.776, 1.781, -4.405], [2.518, 2.672, -4.408], [0.0, 6.231, -4.407], [3.777, 5.341, -4.406], [2.519, 6.233, -4.407], [1.26, 1.782, -4.405], [1.26, 5.341, -4.407], [0.0, 0.0, -3.147], [3.777, 4.451, -3.147], [0.0, 3.561, -3.147], [3.777, 0.89, -3.147], [2.518, 0.0, -3.147], [1.259, 4.451, -3.147], [2.518, 3.561, -3.147], [1.259, 0.89, -3.147], [1.259, 1.78, -1.888], [0.0, 6.231, -1.888], [1.259, 5.341, -1.888], [0.0, 2.67, -1.888], [3.777, 1.78, -1.888], [2.518, 6.231, -1.888], [3.777, 5.341, -1.888], [2.518, 2.67, -1.888], [2.518, 3.561, -0.629], [1.259, 0.89, -0.629], [2.518, 0.0, -0.629], [1.259, 4.451, -0.629], [0.0, 3.561, -0.629], [3.777, 0.89, -0.629], [0.0, 0.0, -0.629], [3.777, 4.451, -0.629], [3.777, 5.341, 0.629], [2.518, 2.67, 0.629], [3.777, 1.78, 0.629], [2.518, 6.231, 0.629], [1.259, 5.341, 0.629], [0.0, 2.67, 0.629], [1.259, 1.78, 0.629], [0.0, 6.231, 0.629], [0.0, 0.0, 1.888], [3.777, 4.451, 1.888], [0.0, 3.561, 1.888], [3.777, 0.89, 1.888], [2.518, 0.0, 1.888], [1.259, 4.451, 1.888], [2.518, 3.561, 1.888], [1.259, 0.89, 1.888], [1.259, 1.78, 3.147], [0.0, 6.231, 3.147], [1.259, 5.341, 3.147], [0.0, 2.67, 3.147], [3.777, 1.78, 3.147], [2.518, 6.231, 3.147], [3.777, 5.341, 3.147], [2.518, 2.67, 3.147], [1.258, 0.888, 4.406], [3.78, 4.449, 4.405], [2.517, -0.0, 4.404], [0.004, 3.561, 4.403], [5.035, 0.0, 4.402], [3.776, 0.886, 4.405], [2.521, 3.561, 4.407], [1.262, 4.448, 4.403], [1.262, 1.779, 5.665], [5.037, 6.233, 5.662], [3.778, 1.781, 5.66], [5.038, 2.672, 5.662], [2.518, 6.233, 5.66], [2.519, 2.672, 5.662], [3.776, 5.341, 5.662], [1.261, 5.339, 5.661], [1.259, 0.89, 6.92], [0.002, 0.0, 6.921], [2.519, 7.121, 6.918], [5.038, 3.56, 6.918], [3.779, 0.892, 6.919], [2.517, 3.56, 6.921], [1.259, 4.452, 6.921], [3.778, 4.45, 6.92], [5.04, 6.228, 8.177], [1.259, 1.784, 8.177], [2.52, 6.229, 8.178], [0.002, 2.669, 8.175], [3.781, 1.782, 8.179], [1.261, 5.346, 8.179], [3.781, 5.347, 8.178], [2.521, 2.664, 8.182], [5.037, 0.021, 9.404], [5.038, 3.579, 9.402], [3.778, 0.872, 9.408], [1.262, 0.871, 9.405], [3.78, 4.432, 9.405], [1.259, 4.435, 9.407], [2.521, 0.021, 9.405], [2.519, 3.586, 9.404], [3.779, 1.462, 10.326], [3.785, 5.026, 10.322], [1.256, 1.466, 10.321], [5.036, 6.536, 10.313], [1.251, 5.032, 10.323], [5.035, 2.984, 10.317], [2.52, 6.548, 10.321], [2.518, 2.995, 10.336], [2.458, 3.1, 13.008], [5.012, 3.028, 13.207], [2.834, 0.88, 13.303], [1.41, 1.625, 15.079], [3.966, 2.058, 15.126], [3.019, 4.175, 15.082], [3.079, 6.51, 15.087], [0.621, 4.317, 15.108], [0.438, 6.653, 15.209], [1.531, 5.7, 17.303], [2.471, 0.693, 17.157], [4.043, 5.161, 17.262], [4.829, 0.645, 17.234], [5.002, 3.053, 17.19], [2.312, 3.097, 17.181], [0.487, 6.558, 19.349], [2.999, 4.295, 19.31], [1.418, 1.581, 19.3], [3.174, 6.694, 19.322], [3.932, 2.157, 19.314], [0.653, 4.162, 19.324], [1.539, 5.702, 21.416], [2.462, 0.731, 21.413], [4.053, 5.159, 21.407], [4.829, 0.637, 21.419], [4.976, 3.012, 21.421], [2.306, 3.105, 21.416], [0.486, 6.56, 23.49], [3.005, 4.302, 23.487], [1.412, 1.584, 23.537], [3.168, 6.694, 23.508], [3.93, 2.157, 23.537], [0.653, 4.168, 23.512]]}, "structure_relaxed_in_r2scan": {"lattice_angstrom": [[5.035, 0.0, 0.0], [0.0, 7.121, 0.0], [-1.106, -0.939, 39.725]], "species": ["Ru", "Ru", "Ru", "Ru", "Si", "Si", "Ru", "Ru", "Si", "Si", "Ru", "Ru", "H", "H", "H", "H", "H", "H", "H", "H", "C", "C", "C", "C", "C", "C", "C", "C", "C", "C", "C", "C", "C", "C", "C", "C", "C", "C", "C", "C", "C", "C", "C", "C", "C", "C", "C", "C", "C", "C", "C", "C", "C", "C", "C", "C", "C", "C", "C", "C", "C", "C", "C", "C", "C", "C", "C", "C", "C", "C", "C", "C", "C", "C", "C", "C", "C", "C", "C", "C", "C", "C", "C", "C", "C", "C", "C", "C", "C", "C", "C", "C", "C", "C", "C", "C", "C", "C", "C", "C", "C", "C", "C", "C", "C", "C", "C", "C", "C", "C", "C", "C", "C", "C", "C", "C", "C", "C", "C", "C", "C", "C", "C", "C", "C", "C", "C", "C", "C", "C", "C", "C", "C", "C", "C", "C", "C", "C", "C", "C", "H", "H", "H", "H", "H", "H", "H", "H", "Ru", "Si", "Si", "Ru", "Ru", "Si", "Ru", "Ru", "Si", "Ru", "Si", "Ru", "Ru", "Si", "Ru", "Si", "Si", "Ru", "Ru", "Ru", "Ru", "Ru", "Si", "Ru", "Ru", "Si", "Ru", "Si", "Si", "Ru", "Ru", "Ru", "Ru"], "cartesian_positions_angstrom": [[3.435, 4.041, -14.138], [0.923, 1.577, -14.14], [5.094, 6.112, -14.167], [2.577, 6.627, -14.165], [1.069, 4.01, -14.124], [3.59, 1.61, -14.128], [5.12, 2.975, -12.114], [2.6, 2.642, -12.113], [1.575, 0.544, -12.024], [4.092, 5.074, -12.024], [4.167, 0.355, -12.061], [1.648, 5.267, -12.056], [0.003, 2.993, -9.077], [2.511, 2.993, -9.076], [3.777, 5.031, -9.069], [3.778, 1.458, -9.094], [1.255, 5.025, -9.087], [0.008, 6.54, -9.082], [1.258, 1.457, -9.079], [2.524, 6.548, -9.079], [3.776, 4.435, -8.153], [0.003, 3.584, -8.154], [2.518, 3.58, -8.152], [3.778, 0.871, -8.17], [0.001, 0.013, -8.165], [1.256, 0.87, -8.158], [1.263, 4.435, -8.163], [2.516, 0.018, -8.162], [3.775, 5.35, -6.925], [0.002, 2.667, -6.928], [2.513, 6.23, -6.93], [3.781, 1.777, -6.934], [2.519, 2.663, -6.927], [0.002, 6.229, -6.931], [1.258, 5.343, -6.93], [1.258, 1.782, -6.93], [3.779, 0.891, -5.665], [5.034, 3.562, -5.671], [3.774, 4.455, -5.668], [0.002, 7.118, -5.667], [2.52, 7.118, -5.666], [2.517, 3.558, -5.667], [1.26, 4.454, -5.665], [1.261, 0.892, -5.669], [5.037, 2.674, -4.409], [3.779, 1.781, -4.408], [2.517, 2.669, -4.41], [-0.001, 6.231, -4.407], [3.776, 5.343, -4.408], [2.516, 6.229, -4.407], [1.258, 1.778, -4.406], [1.257, 5.343, -4.406], [0.0, 0.0, -3.147], [3.777, 4.451, -3.147], [0.0, 3.561, -3.147], [3.777, 0.89, -3.147], [2.518, 0.0, -3.147], [1.259, 4.451, -3.147], [2.518, 3.561, -3.147], [1.259, 0.89, -3.147], [1.259, 1.78, -1.888], [0.0, 6.231, -1.888], [1.259, 5.341, -1.888], [0.0, 2.67, -1.888], [3.777, 1.78, -1.888], [2.518, 6.231, -1.888], [3.777, 5.341, -1.888], [2.518, 2.67, -1.888], [2.518, 3.561, -0.629], [1.259, 0.89, -0.629], [2.518, 0.0, -0.629], [1.259, 4.451, -0.629], [0.0, 3.561, -0.629], [3.777, 0.89, -0.629], [0.0, 0.0, -0.629], [3.777, 4.451, -0.629], [3.777, 5.341, 0.629], [2.518, 2.67, 0.629], [3.777, 1.78, 0.629], [2.518, 6.231, 0.629], [1.259, 5.341, 0.629], [0.0, 2.67, 0.629], [1.259, 1.78, 0.629], [0.0, 6.231, 0.629], [0.0, 0.0, 1.888], [3.777, 4.451, 1.888], [0.0, 3.561, 1.888], [3.777, 0.89, 1.888], [2.518, 0.0, 1.888], [1.259, 4.451, 1.888], [2.518, 3.561, 1.888], [1.259, 0.89, 1.888], [1.259, 1.78, 3.147], [0.0, 6.231, 3.147], [1.259, 5.341, 3.147], [0.0, 2.67, 3.147], [3.777, 1.78, 3.147], [2.518, 6.231, 3.147], [3.777, 5.341, 3.147], [2.518, 2.67, 3.147], [1.26, 0.89, 4.408], [3.772, 4.451, 4.406], [2.52, -0.002, 4.409], [-0.003, 3.563, 4.406], [5.038, -0.003, 4.405], [3.779, 0.888, 4.41], [2.514, 3.563, 4.408], [1.256, 4.452, 4.406], [1.258, 1.78, 5.668], [5.034, 6.232, 5.667], [3.773, 1.779, 5.668], [5.034, 2.671, 5.664], [2.516, 6.225, 5.666], [2.516, 2.673, 5.666], [3.777, 5.339, 5.665], [1.254, 5.339, 5.666], [1.256, 0.889, 6.926], [-0.001, -0.003, 6.927], [2.514, 7.118, 6.922], [5.035, 3.559, 6.922], [3.775, 0.889, 6.929], [2.52, 3.558, 6.929], [1.261, 4.45, 6.925], [3.777, 4.453, 6.926], [5.033, 6.227, 8.189], [1.255, 1.78, 8.189], [2.516, 6.229, 8.191], [0.001, 2.67, 8.185], [3.774, 1.787, 8.19], [1.256, 5.34, 8.189], [3.775, 5.341, 8.191], [2.511, 2.667, 8.195], [5.035, 0.017, 9.42], [5.033, 3.573, 9.419], [3.777, 0.871, 9.418], [1.257, 0.87, 9.422], [3.779, 4.432, 9.428], [1.254, 4.427, 9.42], [2.517, 0.02, 9.424], [2.518, 3.581, 9.426], [3.772, 1.462, 10.336], [3.787, 5.019, 10.35], [1.255, 1.459, 10.341], [5.038, 6.545, 10.337], [1.251, 5.018, 10.339], [5.034, 2.979, 10.335], [2.516, 6.552, 10.344], [2.518, 2.992, 10.359], [2.468, 3.121, 13.0], [5.047, 3.022, 13.2], [2.794, 0.903, 13.289], [1.431, 1.669, 15.089], [4.0, 2.039, 15.099], [3.012, 4.152, 15.092], [3.071, 6.511, 15.059], [0.601, 4.322, 15.11], [0.442, 6.685, 15.191], [1.496, 5.662, 17.283], [2.47, 0.648, 17.125], [4.005, 5.174, 17.246], [4.847, 0.653, 17.239], [4.981, 3.067, 17.174], [2.316, 3.052, 17.182], [0.499, 6.563, 19.331], [3.006, 4.278, 19.302], [1.448, 1.592, 19.295], [3.161, 6.691, 19.291], [3.96, 2.135, 19.301], [0.636, 4.155, 19.307], [1.514, 5.678, 21.387], [2.452, 0.705, 21.404], [4.028, 5.179, 21.385], [4.831, 0.646, 21.399], [4.963, 3.031, 21.411], [2.31, 3.095, 21.399], [0.497, 6.583, 23.458], [3.015, 4.277, 23.46], [1.45, 1.606, 23.508], [3.158, 6.669, 23.492], [3.966, 2.133, 23.518], [0.639, 4.19, 23.494]]}}, {"contact_face": "(100)", "contact_strains_percent": [-3.7, -5.7], "area_angstrom2": 53.8, "formula": "C168H24Ru40Si24", "electron_barrier_eV": 4.89, "hole_barrier_eV": 0.4, "interface_energy_J_per_m2": 0.5, "rough_electron_barriers_at_the_semiconductors_upper_and_lower_faces_from_the_field_in_its_middle_eV": [4.75, 5.03], "k_mesh": [4, 4, 1], "largest_force_eV_per_angstrom": 0.297, "relaxation_settled": true, "thickest_mixed_layer_angstrom": 0.0, "contact_atoms": 64, "contact_atoms_over_3.6_angstrom_from_the_semiconductors": 64, "structure_from_the_learned_potential": {"lattice_angstrom": [[0.0, 7.121, 0.0], [-7.553, 0.0, 0.0], [-0.794, -3.281, 38.305]], "species": ["Si", "Si", "Si", "Si", "Ru", "Ru", "Ru", "Ru", "Ru", "Ru", "Ru", "Ru", "Si", "Si", "Si", "Si", "H", "H", "H", "H", "H", "H", "H", "H", "H", "H", "H", "H", "C", "C", "C", "C", "C", "C", "C", "C", "C", "C", "C", "C", "C", "C", "C", "C", "C", "C", "C", "C", "C", "C", "C", "C", "C", "C", "C", "C", "C", "C", "C", "C", "C", "C", "C", "C", "C", "C", "C", "C", "C", "C", "C", "C", "C", "C", "C", "C", "C", "C", "C", "C", "C", "C", "C", "C", "C", "C", "C", "C", "C", "C", "C", "C", "C", "C", "C", "C", "C", "C", "C", "C", "C", "C", "C", "C", "C", "C", "C", "C", "C", "C", "C", "C", "C", "C", "C", "C", "C", "C", "C", "C", "C", "C", "C", "C", "C", "C", "C", "C", "C", "C", "C", "C", "C", "C", "C", "C", "C", "C", "C", "C", "C", "C", "C", "C", "C", "C", "C", "C", "C", "C", "C", "C", "C", "C", "C", "C", "C", "C", "C", "C", "C", "C", "C", "C", "C", "C", "C", "C", "C", "C", "C", "C", "C", "C", "C", "C", "C", "C", "C", "C", "C", "C", "C", "C", "C", "C", "C", "C", "C", "C", "C", "C", "C", "C", "C", "C", "H", "H", "H", "H", "H", "H", "H", "H", "H", "H", "H", "H", "Si", "Si", "Si", "Si", "Ru", "Ru", "Ru", "Ru", "Ru", "Ru", "Ru", "Ru", "Si", "Si", "Si", "Si", "Ru", "Ru", "Ru", "Ru", "Ru", "Ru", "Ru", "Ru", "Si", "Si", "Si", "Si", "Ru", "Ru", "Ru", "Ru", "Ru", "Ru", "Ru", "Ru", "Si", "Si", "Si", "Si", "Ru", "Ru", "Ru", "Ru", "Ru", "Ru", "Ru", "Ru"], "cartesian_positions_angstrom": [[-5.115, 0.887, -13.434], [-1.338, 0.892, -13.436], [-7.005, 4.481, -13.449], [-3.226, 4.483, -13.447], [-3.228, 2.212, -12.916], [-7.003, 2.208, -12.908], [-3.226, 6.579, -12.162], [-7.001, 6.584, -12.153], [-1.335, 4.082, -11.816], [-5.118, 4.078, -11.809], [-5.094, 1.397, -11.06], [-1.358, 1.402, -11.056], [-1.338, 6.157, -10.812], [-5.113, 6.153, -10.809], [-3.227, 2.891, -10.695], [-7.004, 2.823, -10.685], [-7.551, 6.808, -7.809], [-6.293, 4.763, -7.816], [-1.265, 1.213, -7.814], [-6.289, 1.214, -7.815], [-5.031, 3.248, -7.812], [-1.255, 4.759, -7.811], [-3.774, 4.761, -7.812], [-2.517, 3.252, -7.807], [-2.512, 6.809, -7.809], [-3.775, 1.209, -7.811], [-7.552, 3.242, -7.81], [-5.033, 6.816, -7.81], [-7.55, 6.211, -6.894], [-6.293, 5.358, -6.9], [-3.775, 5.359, -6.898], [-2.514, 6.212, -6.894], [-1.264, 1.8, -6.893], [-5.035, 2.656, -6.893], [-1.254, 5.357, -6.895], [-6.294, 1.801, -6.894], [-2.521, 2.655, -6.893], [-3.776, 1.801, -6.893], [-5.036, 6.213, -6.899], [-7.555, 2.65, -6.891], [-7.553, 0.003, -5.666], [-3.776, 4.449, -5.665], [-1.257, 0.887, -5.664], [-0.001, 3.563, -5.663], [-6.296, 4.448, -5.669], [-6.294, 0.886, -5.667], [-5.035, 3.568, -5.664], [-3.779, 0.885, -5.668], [-1.258, 4.447, -5.665], [-2.516, 3.566, -5.663], [-5.037, 0.001, -5.666], [-2.517, 0.005, -5.664], [-7.554, 2.669, -4.403], [-7.553, 6.231, -4.406], [-2.519, 2.67, -4.406], [-5.036, 2.671, -4.408], [-5.037, 6.231, -4.406], [-6.294, 1.78, -4.405], [-1.261, 1.782, -4.406], [-3.778, 5.342, -4.406], [-3.778, 1.781, -4.408], [-2.518, 6.23, -4.406], [-6.295, 5.34, -4.408], [-1.259, 5.342, -4.408], [0.0, 0.0, -3.147], [-1.259, 4.451, -3.147], [0.0, 3.561, -3.147], [-1.259, 0.89, -3.147], [-5.036, 0.0, -3.147], [-6.294, 4.451, -3.147], [-5.036, 3.561, -3.147], [-6.294, 0.89, -3.147], [-2.518, 0.0, -3.147], [-3.777, 4.451, -3.147], [-2.518, 3.561, -3.147], [-3.777, 0.89, -3.147], [-6.294, 1.78, -1.888], [0.0, 6.231, -1.888], [-6.294, 5.341, -1.888], [0.0, 2.67, -1.888], [-3.777, 1.78, -1.888], [-5.036, 6.231, -1.888], [-3.777, 5.341, -1.888], [-5.036, 2.67, -1.888], [-1.259, 1.78, -1.888], [-2.518, 6.231, -1.888], [-1.259, 5.341, -1.888], [-2.518, 2.67, -1.888], [-5.036, 3.561, -0.629], [-6.294, 0.89, -0.629], [-5.036, 0.0, -0.629], [-6.294, 4.451, -0.629], [-2.518, 3.561, -0.629], [-3.777, 0.89, -0.629], [-2.518, 0.0, -0.629], [-3.777, 4.451, -0.629], [0.0, 3.561, -0.629], [-1.259, 0.89, -0.629], [0.0, 0.0, -0.629], [-1.259, 4.451, -0.629], [-3.777, 5.341, 0.629], [-5.036, 2.67, 0.629], [-3.777, 1.78, 0.629], [-5.036, 6.231, 0.629], [-1.259, 5.341, 0.629], [-2.518, 2.67, 0.629], [-1.259, 1.78, 0.629], [-2.518, 6.231, 0.629], [-6.294, 5.341, 0.629], [-7.553, 2.67, 0.629], [-6.294, 1.78, 0.629], [-7.553, 6.231, 0.629], [-2.518, 0.0, 1.888], [-3.777, 4.451, 1.888], [-2.518, 3.561, 1.888], [-3.777, 0.89, 1.888], [0.0, 0.0, 1.888], [-1.259, 4.451, 1.888], [0.0, 3.561, 1.888], [-1.259, 0.89, 1.888], [-5.036, 0.0, 1.888], [-6.294, 4.451, 1.888], [-5.036, 3.561, 1.888], [-6.294, 0.89, 1.888], [-1.259, 1.78, 3.147], [-2.518, 6.231, 3.147], [-1.259, 5.341, 3.147], [-2.518, 2.67, 3.147], [-6.294, 1.78, 3.147], [-7.553, 6.231, 3.147], [-6.294, 5.341, 3.147], [-7.553, 2.67, 3.147], [-3.777, 1.78, 3.147], [-5.036, 6.231, 3.147], [-3.777, 5.341, 3.147], [-5.036, 2.67, 3.147], [0.001, 0.002, 4.408], [-3.777, 4.452, 4.404], [-5.035, 0.002, 4.407], [-2.519, 0.002, 4.407], [-6.294, 4.451, 4.406], [0.001, 3.562, 4.407], [-6.294, 0.892, 4.408], [-1.258, 4.45, 4.404], [-5.035, 3.562, 4.405], [-1.259, 0.892, 4.406], [-2.519, 3.563, 4.404], [-3.778, 0.892, 4.405], [-3.776, 5.341, 5.662], [-5.035, 6.233, 5.668], [-6.292, 1.786, 5.663], [-2.518, 6.232, 5.667], [-7.553, 2.672, 5.665], [-0.001, 6.231, 5.667], [-5.034, 2.676, 5.667], [-2.516, 2.674, 5.664], [-1.258, 1.782, 5.663], [-6.294, 5.343, 5.661], [-1.259, 5.34, 5.661], [-3.776, 1.784, 5.661], [0.001, 3.563, 6.924], [-5.035, 7.126, 6.924], [-3.775, 4.454, 6.922], [-2.515, 0.002, 6.923], [-5.035, 3.564, 6.925], [-7.551, 0.002, 6.923], [-1.256, 0.895, 6.922], [-6.293, 0.897, 6.922], [-2.516, 3.563, 6.922], [-6.293, 4.458, 6.922], [-1.258, 4.456, 6.922], [-3.775, 0.894, 6.92], [-5.032, 6.236, 8.182], [-2.517, 6.232, 8.182], [-6.29, 5.349, 8.183], [-7.55, 6.232, 8.183], [0.001, 2.67, 8.183], [-5.033, 2.669, 8.18], [-1.26, 1.787, 8.182], [-1.257, 5.349, 8.179], [-6.293, 1.787, 8.185], [-3.777, 5.348, 8.18], [-3.774, 1.786, 8.18], [-2.518, 2.671, 8.18], [-3.776, 0.873, 9.406], [-1.256, 0.874, 9.411], [0.004, 0.019, 9.412], [-5.035, 3.582, 9.409], [-2.517, 0.018, 9.414], [-6.292, 0.873, 9.411], [-6.297, 4.435, 9.412], [-1.257, 4.433, 9.401], [-2.514, 3.58, 9.409], [-5.034, 0.024, 9.41], [-3.772, 4.436, 9.408], [-7.554, 3.582, 9.41], [-3.777, 1.475, 10.317], [-2.52, 6.547, 10.332], [-5.033, 2.989, 10.327], [-1.258, 1.478, 10.322], [-7.547, 6.552, 10.333], [-6.295, 5.027, 10.329], [-1.258, 5.03, 10.315], [-2.511, 2.984, 10.324], [-6.287, 1.475, 10.323], [-3.768, 5.036, 10.32], [-5.028, 6.554, 10.328], [-0.006, 2.998, 10.333], [-2.129, 4.92, 13.161], [-5.907, 4.149, 13.328], [-4.034, 1.081, 13.4], [-0.226, 1.081, 13.414], [-4.21, 5.847, 13.649], [-7.603, 5.848, 13.65], [-4.036, 3.133, 14.446], [-0.227, 3.138, 14.449], [-2.135, 0.611, 14.7], [-5.903, 0.63, 14.807], [-2.132, 4.998, 15.438], [-5.906, 4.986, 15.577], [-5.907, 2.706, 16.023], [-2.132, 2.733, 16.023], [-0.252, 6.309, 16.031], [-4.008, 6.308, 16.034], [-4.0, 1.472, 16.662], [-0.264, 1.472, 16.66], [-3.978, 4.256, 17.469], [-0.282, 4.257, 17.465], [-5.907, 6.829, 17.616], [-2.13, 6.761, 17.591], [-5.91, 2.465, 18.379], [-2.132, 2.431, 18.398], [-5.908, 4.75, 18.899], [-2.131, 4.716, 18.961], [-4.028, 1.16, 19.028], [-0.236, 1.159, 19.026], [-4.019, 6.001, 19.589], [-0.245, 6.0, 19.587], [-4.02, 3.234, 20.368], [-0.241, 3.232, 20.368], [-5.909, 0.694, 20.514], [-2.132, 0.689, 20.523], [-5.908, 5.035, 21.282], [-2.131, 5.033, 21.308], [-5.907, 2.769, 21.876], [-2.132, 2.761, 21.872], [-4.019, 6.309, 21.952], [-0.242, 6.31, 21.948], [-4.022, 1.471, 22.496], [-0.242, 1.473, 22.494], [-4.025, 4.252, 23.282], [-0.237, 4.255, 23.284], [-5.91, 6.765, 23.406], [-2.128, 6.777, 23.415], [-5.912, 2.434, 24.244], [-2.132, 2.443, 24.24]]}, "structure_relaxed_in_r2scan": {"lattice_angstrom": [[0.0, 7.121, 0.0], [-7.553, 0.0, 0.0], [-0.793, -3.305, 38.287]], "species": ["Si", "Si", "Si", "Si", "Ru", "Ru", "Ru", "Ru", "Ru", "Ru", "Ru", "Ru", "Si", "Si", "Si", "Si", "H", "H", "H", "H", "H", "H", "H", "H", "H", "H", "H", "H", "C", "C", "C", "C", "C", "C", "C", "C", "C", "C", "C", "C", "C", "C", "C", "C", "C", "C", "C", "C", "C", "C", "C", "C", "C", "C", "C", "C", "C", "C", "C", "C", "C", "C", "C", "C", "C", "C", "C", "C", "C", "C", "C", "C", "C", "C", "C", "C", "C", "C", "C", "C", "C", "C", "C", "C", "C", "C", "C", "C", "C", "C", "C", "C", "C", "C", "C", "C", "C", "C", "C", "C", "C", "C", "C", "C", "C", "C", "C", "C", "C", "C", "C", "C", "C", "C", "C", "C", "C", "C", "C", "C", "C", "C", "C", "C", "C", "C", "C", "C", "C", "C", "C", "C", "C", "C", "C", "C", "C", "C", "C", "C", "C", "C", "C", "C", "C", "C", "C", "C", "C", "C", "C", "C", "C", "C", "C", "C", "C", "C", "C", "C", "C", "C", "C", "C", "C", "C", "C", "C", "C", "C", "C", "C", "C", "C", "C", "C", "C", "C", "C", "C", "C", "C", "C", "C", "C", "C", "C", "C", "C", "C", "C", "C", "C", "C", "C", "C", "H", "H", "H", "H", "H", "H", "H", "H", "H", "H", "H", "H", "Si", "Si", "Si", "Si", "Ru", "Ru", "Ru", "Ru", "Ru", "Ru", "Ru", "Ru", "Si", "Si", "Si", "Si", "Ru", "Ru", "Ru", "Ru", "Ru", "Ru", "Ru", "Ru", "Si", "Si", "Si", "Si", "Ru", "Ru", "Ru", "Ru", "Ru", "Ru", "Ru", "Ru", "Si", "Si", "Si", "Si", "Ru", "Ru", "Ru", "Ru", "Ru", "Ru", "Ru", "Ru"], "cartesian_positions_angstrom": [[-5.114, 0.905, -13.329], [-1.338, 0.903, -13.324], [-7.003, 4.481, -13.408], [-3.226, 4.48, -13.407], [-3.226, 2.219, -12.826], [-7.002, 2.218, -12.822], [-3.226, 6.55, -12.046], [-7.002, 6.555, -12.042], [-1.336, 4.074, -11.739], [-5.116, 4.073, -11.737], [-5.106, 1.364, -10.962], [-1.346, 1.364, -10.958], [-1.337, 6.126, -10.714], [-5.115, 6.126, -10.716], [-3.225, 2.876, -10.619], [-7.003, 2.847, -10.611], [-7.549, 6.801, -7.811], [-6.292, 4.768, -7.82], [-1.262, 1.213, -7.822], [-6.299, 1.215, -7.822], [-5.04, 3.236, -7.819], [-1.258, 4.765, -7.814], [-3.78, 4.768, -7.82], [-2.516, 3.241, -7.816], [-2.52, 6.804, -7.814], [-3.778, 1.213, -7.818], [-7.561, 3.241, -7.815], [-5.033, 6.809, -7.814], [-7.552, 6.21, -6.893], [-6.291, 5.362, -6.903], [-3.775, 5.36, -6.902], [-2.518, 6.214, -6.895], [-1.265, 1.798, -6.898], [-5.033, 2.649, -6.898], [-1.259, 5.361, -6.898], [-6.295, 1.8, -6.898], [-2.522, 2.653, -6.895], [-3.776, 1.794, -6.893], [-5.032, 6.214, -6.897], [-7.557, 2.648, -6.897], [-7.554, 0.004, -5.666], [-3.778, 4.447, -5.672], [-1.259, 0.887, -5.666], [0.001, 3.561, -5.667], [-6.294, 4.448, -5.674], [-6.298, 0.89, -5.666], [-5.036, 3.56, -5.666], [-3.78, 0.886, -5.661], [-1.257, 4.448, -5.669], [-2.516, 3.564, -5.665], [-5.04, 0.006, -5.669], [-2.52, 0.007, -5.666], [-7.552, 2.668, -4.404], [-7.555, 6.231, -4.406], [-2.524, 2.671, -4.404], [-5.036, 2.672, -4.403], [-5.038, 6.234, -4.409], [-6.292, 1.78, -4.404], [-1.263, 1.782, -4.406], [-3.779, 5.339, -4.409], [-3.781, 1.779, -4.403], [-2.519, 6.232, -4.408], [-6.295, 5.337, -4.41], [-1.26, 5.338, -4.406], [0.0, 0.0, -3.147], [-1.259, 4.451, -3.147], [0.0, 3.561, -3.147], [-1.259, 0.89, -3.147], [-5.036, 0.0, -3.147], [-6.294, 4.451, -3.147], [-5.036, 3.561, -3.147], [-6.294, 0.89, -3.147], [-2.518, 0.0, -3.147], [-3.777, 4.451, -3.147], [-2.518, 3.561, -3.147], [-3.777, 0.89, -3.147], [-6.294, 1.78, -1.888], [0.0, 6.231, -1.888], [-6.294, 5.341, -1.888], [0.0, 2.67, -1.888], [-3.777, 1.78, -1.888], [-5.036, 6.231, -1.888], [-3.777, 5.341, -1.888], [-5.036, 2.67, -1.888], [-1.259, 1.78, -1.888], [-2.518, 6.231, -1.888], [-1.259, 5.341, -1.888], [-2.518, 2.67, -1.888], [-5.036, 3.561, -0.629], [-6.294, 0.89, -0.629], [-5.036, 0.0, -0.629], [-6.294, 4.451, -0.629], [-2.518, 3.561, -0.629], [-3.777, 0.89, -0.629], [-2.518, 0.0, -0.629], [-3.777, 4.451, -0.629], [0.0, 3.561, -0.629], [-1.259, 0.89, -0.629], [0.0, 0.0, -0.629], [-1.259, 4.451, -0.629], [-3.777, 5.341, 0.629], [-5.036, 2.67, 0.629], [-3.777, 1.78, 0.629], [-5.036, 6.231, 0.629], [-1.259, 5.341, 0.629], [-2.518, 2.67, 0.629], [-1.259, 1.78, 0.629], [-2.518, 6.231, 0.629], [-6.294, 5.341, 0.629], [-7.553, 2.67, 0.629], [-6.294, 1.78, 0.629], [-7.553, 6.231, 0.629], [-2.518, 0.0, 1.888], [-3.777, 4.451, 1.888], [-2.518, 3.561, 1.888], [-3.777, 0.89, 1.888], [0.0, 0.0, 1.888], [-1.259, 4.451, 1.888], [0.0, 3.561, 1.888], [-1.259, 0.89, 1.888], [-5.036, 0.0, 1.888], [-6.294, 4.451, 1.888], [-5.036, 3.561, 1.888], [-6.294, 0.89, 1.888], [-1.259, 1.78, 3.147], [-2.518, 6.231, 3.147], [-1.259, 5.341, 3.147], [-2.518, 2.67, 3.147], [-6.294, 1.78, 3.147], [-7.553, 6.231, 3.147], [-6.294, 5.341, 3.147], [-7.553, 2.67, 3.147], [-3.777, 1.78, 3.147], [-5.036, 6.231, 3.147], [-3.777, 5.341, 3.147], [-5.036, 2.67, 3.147], [0.001, -0.001, 4.405], [-3.775, 4.45, 4.406], [-5.037, -0.003, 4.406], [-2.52, -0.001, 4.405], [-6.293, 4.451, 4.405], [0.002, 3.559, 4.409], [-6.294, 0.89, 4.407], [-1.258, 4.45, 4.405], [-5.035, 3.56, 4.408], [-1.26, 0.888, 4.406], [-2.516, 3.559, 4.409], [-3.779, 0.889, 4.406], [-3.777, 5.342, 5.664], [-5.036, 6.232, 5.667], [-6.292, 1.778, 5.667], [-2.518, 6.232, 5.664], [-7.552, 2.668, 5.668], [-0.001, 6.232, 5.665], [-5.033, 2.668, 5.667], [-2.514, 2.67, 5.669], [-1.257, 1.777, 5.666], [-6.295, 5.342, 5.662], [-1.26, 5.341, 5.662], [-3.773, 1.778, 5.666], [0.001, 3.557, 6.927], [-5.034, 7.12, 6.928], [-3.778, 4.45, 6.922], [-2.512, -0.001, 6.923], [-5.039, 3.56, 6.925], [-7.551, -0.003, 6.926], [-1.254, 0.89, 6.925], [-6.294, 0.89, 6.926], [-2.516, 3.561, 6.927], [-6.296, 4.454, 6.92], [-1.256, 4.453, 6.923], [-3.773, 0.886, 6.922], [-5.031, 6.226, 8.187], [-2.514, 6.227, 8.184], [-6.289, 5.341, 8.184], [-7.548, 6.225, 8.186], [0.002, 2.666, 8.19], [-5.031, 2.669, 8.189], [-1.259, 1.782, 8.187], [-1.255, 5.342, 8.186], [-6.29, 1.781, 8.19], [-3.773, 5.341, 8.184], [-3.776, 1.775, 8.184], [-2.52, 2.668, 8.187], [-3.776, 0.859, 9.412], [-1.25, 0.866, 9.418], [0.007, 0.008, 9.422], [-5.038, 3.582, 9.422], [-2.512, 0.014, 9.419], [-6.292, 0.869, 9.423], [-6.297, 4.438, 9.42], [-1.254, 4.431, 9.414], [-2.515, 3.582, 9.417], [-5.037, 0.012, 9.421], [-3.776, 4.431, 9.417], [-7.55, 3.577, 9.422], [-3.774, 1.444, 10.336], [-2.518, 6.548, 10.34], [-5.036, 2.993, 10.342], [-1.253, 1.455, 10.338], [-7.548, 6.541, 10.343], [-6.303, 5.03, 10.338], [-1.25, 5.021, 10.332], [-2.516, 3.0, 10.341], [-6.293, 1.457, 10.345], [-3.78, 5.014, 10.341], [-5.036, 6.546, 10.343], [-0.002, 2.992, 10.344], [-2.129, 4.981, 13.056], [-5.907, 4.187, 13.304], [-4.013, 1.1, 13.29], [-0.248, 1.101, 13.293], [-4.184, 5.887, 13.59], [-7.629, 5.889, 13.591], [-4.023, 3.118, 14.394], [-0.238, 3.121, 14.393], [-2.132, 0.607, 14.63], [-5.906, 0.724, 14.664], [-2.13, 4.982, 15.358], [-5.907, 4.992, 15.531], [-5.907, 2.732, 15.975], [-2.131, 2.713, 15.999], [-0.251, 6.307, 15.945], [-4.01, 6.307, 15.944], [-4.014, 1.449, 16.626], [-0.247, 1.45, 16.624], [-3.99, 4.279, 17.434], [-0.271, 4.279, 17.434], [-5.907, 6.763, 17.555], [-2.13, 6.714, 17.549], [-5.907, 2.443, 18.34], [-2.131, 2.425, 18.37], [-5.907, 4.724, 18.917], [-2.131, 4.708, 18.954], [-4.023, 1.14, 18.987], [-0.238, 1.139, 18.985], [-4.019, 6.001, 19.587], [-0.242, 6.001, 19.586], [-4.023, 3.169, 20.369], [-0.238, 3.168, 20.369], [-5.908, 0.743, 20.524], [-2.13, 0.738, 20.523], [-5.907, 5.026, 21.304], [-2.131, 5.025, 21.316], [-5.907, 2.768, 21.92], [-2.131, 2.765, 21.914], [-4.02, 6.306, 21.958], [-0.242, 6.308, 21.956], [-4.018, 1.467, 22.532], [-0.243, 1.468, 22.531], [-4.018, 4.278, 23.342], [-0.243, 4.281, 23.342], [-5.909, 6.738, 23.464], [-2.129, 6.734, 23.469], [-5.908, 2.45, 24.286], [-2.13, 2.45, 24.284]]}}], "notes_on_the_results": {"notes": ["at hole barriers under 0.59 eV the Fermi level is inside r²SCAN's own valence band, whose holes may hold the barrier up", "the search could add or remove atoms at the chemical potentials given, as if from a reservoir, and the interface energy includes what that gained; had the two crystals been their only source, with pure elements left over, the same cells would give 1.12 J/m², or less if those elements reacted in turn"]}, "run_times": ["structure search with the learned potential PET-MAD, 2 runs (181 to 256 atoms): 1,632 to 2,557 s each on 16 vCPUs (AMD EPYC).", "r²SCAN relaxation in our DFT code, 2 runs (181 to 256 atoms): 366 to 398 s each on 16 vCPUs (AMD EPYC, Intel Xeon).", "r²SCAN single point in our DFT code, 2 runs (181 to 256 atoms): 484 to 1,021 s each on 16 vCPUs (AMD EPYC)."]}